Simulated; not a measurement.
{"material": "amorphous Sn₇₁In₂₀Ga₉ oxide", "nominal_atomic_percent": {"Ga": 3.15, "In": 7.01, "O": 64.97, "Sn": 24.87}, "how_its_cells_were_made": "The learned potential PET-MAD-S 1.6 cooled 6 melts of about 100 atoms (starting temperature 3400 to 3800 K) at 75 to 84 K/ps, with its pressure corrected to DFT's, to 45% of their starting temperature, and then to 300 K in a few ps. VASP, in r²SCAN+rVV10 without spin, then relaxed each glass's atoms and volume at 0 K. Springs kept the hot anions from pairing. So fast a quench leaves more disorder than a real glass has, and the composition may really crystallise or unmix.", "cells": 6, "density": {"method": "The volume that VASP's r²SCAN+rVV10 gave after the learned potential's quench.", "known_error": "It was 4% from the measured density (root mean square) in 45 oxide glasses and dense films.", "g_per_cm3": 6.59}, "thermal_conductivity": {"method": "Calculated by the harmonic theory of Allen and Feldman, in r²SCAN+rVV10 without spin, by our plane-wave PAW DFT code. That relaxed each cell's atoms again at its volume, to 0.003 eV/Å, and found its force constants by perturbation theory, at 500 eV and Γ. They were interpolated to 4×4×4 wavevectors, with the long-ranged forces of the Born charges. A mode's diffusivity sums its couplings to the others by the heat flux, and we gave that sum's delta function a Gaussian's standard deviation of 1.1 meV, which is four spacings of the lower half of the modes. The modes have Bose–Einstein statistics, and the structure is frozen at every temperature. Anharmonicity, the long free paths of sound waves, any electrons' heat and a film's interfaces are left out.", "known_error": "It usually reads low, and it failed its check on films. For about 55 bulk oxide glasses at room temperature, it gave a median 0.8 of the measured value, and 0.65 to 1.1 for eight in ten. About a quarter of those were measured as diffusivities, which we multiplied by our own heat capacities. For 19 oxide and nitride films the median was 0.8 too, but that range was 0.5 to 1.6, and it predicted the changes between one laboratory's films no better than assuming none. In–Zn and In–Ga–Zn oxides read 0.45 to 0.75, and no oxide of Hf or Zr could be checked. Other temperatures are nearly unchecked, and the cold values can be much lower still, as Si₃N₄'s was at 100 K.", "numerical_tests": "In tests on three to fourteen oxide cells each, other k-points, a higher cutoff or HSE06 moved the value at 300 K by under 2%. Twice the atoms moved Al₂O₃'s by 2%, and SiO₂'s by −1 ± 8%. VASP's force constants, with our own sum, agreed within 3% in two cells.", "at_300_k_w_per_m_k": 0.821, "its_standard_error_over_the_cells": 0.009, "by_cell_at_300_k_w_per_m_k": {"1": 0.834, "2": 0.811, "3": 0.829, "4": 0.839, "5": 0.783, "6": 0.832}, "thermal_diffusivity_at_300_k_mm2_per_s": 0.331, "by_temperature_w_per_m_k": {"100 K": 0.44, "150 K": 0.59, "200 K": 0.695, "250 K": 0.769, "300 K": 0.821, "400 K": 0.886, "500 K": 0.921, "600 K": 0.942}}, "minimum_thermal_conductivity": {"method": "Cahill and Pohl's formula, for comparison, with the speeds of sound from Voigt's averages of VASP's r²SCAN+rVV10 elastic constants. For those a learned potential proposed how the ions follow a strain.", "known_error": "For about 75 oxides and nitrides, the value at 300 K was a median 1.0 times the measured one, and 0.7 to 1.6 for eight in ten. Such cells' Young's moduli average about a fifth under the measured ones, so the speeds are probably a tenth low.", "longitudinal_and_transverse_speeds_km_per_s": [5.31, 2.71], "at_300_k_w_per_m_k": 0.97, "at_high_temperature_w_per_m_k": 1.1}, "thermodynamics": {"method": "Our harmonic sums over the same r²SCAN+rVV10 modes of our DFT code, at constant volume.", "known_error": "They weren't checked against measurements. They leave out anharmonicity, expansion, the glass transition and the configurational entropy.", "heat_capacity_j_per_g_k": {"100 K": 0.158, "150 K": 0.236, "200 K": 0.297, "250 K": 0.343, "300 K": 0.377, "400 K": 0.42, "500 K": 0.444, "600 K": 0.459}, "vibrational_entropy_at_300_k_j_per_k_and_mole_of_atoms": 19.9, "zero_point_energy_mev_per_atom": 67.7}, "vibrations": {"method": "Our sums over the same harmonic r²SCAN+rVV10 modes and Allen–Feldman diffusivities of our DFT code, with the cells pooled. A participation ratio is 1 where all atoms share a mode's energy equally.", "known_error": "They weren't checked against measurements. In four cells of various glasses, VASP's wavenumbers agreed within about 5 cm⁻¹ (root mean square). So small a cell describes the lowest band poorly, and overstates a localised mode's participation ratio.", "columns": ["per cent of the modes", "their mean diffusivity in mm²/s", "per cent of the conductivity at 300 K", "their mean participation ratio at Γ", "per cent of the infrared intensity at Γ, by the Born charges of every cell"], "by_wavenumber_per_cm": {"0 to 50": [1.5, 0.948, 5.5, 0.18, 0.2], "50 to 100": [7.2, 0.523, 14.9, 0.25, 1.1], "100 to 150": [10.2, 0.447, 17.7, 0.31, 1.9], "150 to 200": [9.4, 0.404, 14.2, 0.38, 3.7], "200 to 250": [9.8, 0.329, 11.7, 0.4, 7.9], "250 to 300": [8.2, 0.254, 7.3, 0.39, 8.5], "300 to 350": [6.4, 0.227, 4.8, 0.32, 9.2], "350 to 400": [5.3, 0.197, 3.2, 0.28, 8.3], "400 to 450": [5.9, 0.231, 3.9, 0.26, 10.6], "450 to 500": [6.3, 0.257, 4.3, 0.28, 12.4], "500 to 550": [6.3, 0.267, 4.1, 0.28, 11.8], "550 to 600": [5.8, 0.252, 3.2, 0.26, 8.6], "600 to 650": [5.2, 0.241, 2.5, 0.22, 6.8], "650 to 700": [4.9, 0.188, 1.6, 0.19, 4.2], "700 to 750": [4.1, 0.131, 0.9, 0.13, 2.6], "750 to 800": [2.6, 0.056, 0.2, 0.07, 1.4], "800 to 850": [0.7, 0.042, 0.0, 0.03, 0.7], "850 to 900": [0.1, 0.011, 0.0, 0.01, 0.1]}}, "dielectric_response": {"method": "Perturbation theory in r²SCAN+rVV10 by our DFT code, on a shifted 2×2×2 mesh, with the ions' part from the harmonic modes at Γ. One soft mode can dominate that part in a cell, so these are medians over every cell.", "known_error": "These weren't themselves checked against measurements. In 356 oxide cells both constants were a median 2% above those of a method in VASP, whose static constant erred by about 25% against measured oxides. That one was 1.6 to 1.8 times too high for five of nine films with much La or Zr, and only 0.4 to 0.6 of the four highest measured constants, those of Nb₂O₅, SrTa₂O₆, LaLuO₃ and a bismuth borate.", "electronic_dielectric_constant": 4.34, "static_dielectric_constant": 15.0, "mean_born_charges_e": {"Ga": 3.13, "In": 3.4, "O": -2.09, "Sn": 4.12}}, "run_times": ["r²SCAN+rVV10 relaxation, perturbation theory with a field and Allen–Feldman sums in our DFT code, 6 runs (97 to 100 atoms): 588 to 755 s each on 16 vCPUs (AMD EPYC, Intel Xeon)."]}